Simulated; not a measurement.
{"material": "amorphous ZrO₂", "defect": "Mo in place of Zr", "method": "These results are calculated by density functional theory, in the hybrid HSE06 unless a key names another functional. The film is modelled by 6 periodic cells, with no surface, which were chosen from 12 for a low energy and a wide gap. First the learned potential PET-MAD-S 1.6 quenched them from the melt at about 70 K/ps, with springs to keep hot anions from pairing. r²SCAN then aged each by keeping whichever of over 100 local disturbances lowered it, and r²SCAN+rVV10 relaxed it to zero stress. Plain r²SCAN then relaxed its atoms once more. Each site is a random Zr atom of a cell. The film only relaxes about the defect, and isn't melted or annealed with it, so an impurity that was there during growth may be bonded otherwise. Our plane-wave PAW DFT code relaxed each charge at fixed volume and spin, first in r²SCAN (500 eV) from distorted starts and from the neighbouring charges' structures, and then in HSE06 (450 eV) from the best of those, at Γ. Spin–orbit coupling and zero-point motion are left out. Charged cells have Kumagai and Oba's correction, and vertical levels that of Gake et al., both in our own code, with the film's dielectric constants from perturbation theory in r²SCAN, at Γ in one to three of its cells.", "known_error": "In our tests, mostly on vacancies, H and main-group guests in oxides and nitrides, a site's thermodynamic level in HSE06 moved by 0.05 eV in VASP at the same structures (root mean square), by 0.2 in a cell four times as large, and by 0.2 with 60% more starts, which moved a mean of six sites by 0.1. Most hardly moved, and a few by 1 eV or more. Those starts moved HSE06's vertical levels by 0.4 eV, and formation energies in both HSE06 and r²SCAN by 0.2, apart from two sites in Si₃N₄. Where we compared them, HSE06's gaps of such cells lay from about 1.5 eV under measured ones (SiO₂ and AlN) to about 1 over (Nb₂O₅), so whether a level near an edge is in a real film's gap isn't settled.", "check_against_measurements": "In HSE06, eleven vertical levels in amorphous oxides were 0.9 eV from measured absorption, photoemission and detrapping energies (root mean square), which misses our bar of 0.6, though an absorption also has the attraction that these leave out. The error in a change was 1.2 eV, against 2.1 for predicting none. HSE06's thermodynamic levels in two silicate glasses failed against redox potentials in melts: under 80% of pairs were in order, and changes were worse than predicting none. A melt compensates each charge and these cells don't, and the errors follow the defect's charge, by about 1 eV for each unit.", "definitions": "A level is the Fermi level at which two relaxed charges are equal in energy, whatever barrier lies between them. A vertical level keeps the atoms of its first charge, and has no attraction between electron and hole. Each method's edges are its own highest filled and lowest empty levels of the same cell with nothing added. They can be tail states, and they and the film's own traps can lie on the miscoordinated atoms that a fast quench leaves. U is the level at which a charge gains an electron less that at which it loses one. It is given only at sites where every carrier is on or beside the defect, and the spin on the Mo changes in both steps with no bond between anions made or broken, so its mean needn't be the difference of the mean levels. A carrier counts as spread if under about half of it lies in a sphere of 15 atoms' volume. So small a cell can't hold a shallow, hydrogen-like state. A state with no unpaired electron is spin-restricted. Each method has its own state of each charge, which is the lowest that it found, except that one with a spread carrier has to be 0.7 eV lower to count, and one with a carrier trapped elsewhere 0.5 eV. Charges that weren't tried can be lower, as the film itself can trap further carriers. A bond is any contact within 0.45 Å of the covalent radii's sum that no third atom bridges at over 80°. Formation energies have the Fermi level at the method's own valence edge, and exchange atoms with bcc Mo and ω-Zr. They leave out what the glass itself gained, where undoing the defect shows a gain. If the Mo held all the change, its formal valence would be the charge plus 4. An atom's spin or share is that in its Voronoi cell.", "charges_tried": ["+2", "+1", "0", "−1"], "site": "5 of 6", "place_angstrom": [3.67, 3.69, 4.51], "bonds_of_the_Zr_that_was_there_in_r2scan": "O at 2.02, O at 2.10, O at 2.15, O at 2.23, O at 2.23, O at 2.26, O at 2.37 Å", "the_host_cells_atoms_by_number_of_bonds_in_r2scan": {"O": {"2": 2, "3": 42, "4": 27, "5": 1}, "Zr": {"5": 1, "6": 13, "7": 16, "8": 6}}, "structure_before_relaxing_made_from_the_r2scan_host": {"lattice_angstrom": [[11.204, 0.225, 0.148], [0.222, 10.818, -0.21], [0.147, -0.21, 11.094]], "positions_angstrom": {"O1": [10.89, 10.2, 6.5], "O2": [0.36, 4.47, 8.98], "O3": [2.7, 1.7, 4.26], "O4": [1.97, 10.28, 7.81], "O5": [10.08, 2.82, 10.54], "O6": [5.48, 2.83, 4.78], "O7": [5.04, 0.45, 3.21], "O8": [6.17, 8.89, 4.09], "O9": [1.92, 9.09, 10.5], "O10": [4.14, 3.15, 9.76], "O11": [0.84, 1.11, 2.37], "O12": [7.77, 1.85, 2.73], "O13": [2.63, 1.55, 0.39], "O14": [1.19, 3.8, 0.32], "O15": [4.67, 7.08, 9.78], "O16": [3.24, 2.9, 6.46], "O17": [1.28, 7.68, 4.29], "O18": [2.52, 5.21, 7.84], "O19": [7.47, 0.06, 6.06], "O20": [2.7, 5.44, 1.47], "O21": [10.28, 1.81, 4.56], "O22": [6.87, 7.38, 0.7], "O23": [0.3, 4.13, 6.04], "O24": [10.19, 2.56, 7.76], "O25": [10.8, 9.93, 1.43], "O26": [4.38, 7.54, 1.71], "O27": [7.12, 6.85, 3.22], "O28": [11.03, 7.25, 10.78], "O29": [4.79, 0.23, 5.97], "O30": [9.69, 4.94, 4.52], "O31": [9.7, 10.87, 9.05], "O32": [9.7, 5.46, 0.85], "O33": [10.07, 2.91, 2.05], "O34": [9.14, 7.84, 1.9], "O35": [2.51, 10.11, 5.38], "O36": [2.15, 5.13, 4.26], "O37": [9.0, 8.88, 10.55], "O38": [9.23, 0.97, 0.76], "O39": [6.36, 2.26, 7.9], "O40": [8.51, 8.19, 6.68], "O41": [6.8, 10.05, 9.03], "O42": [8.43, 10.26, 3.4], "O43": [9.81, 7.74, 4.38], "O44": [4.18, 0.34, 8.48], "O45": [7.2, 5.64, 5.64], "O46": [0.42, 6.78, 6.59], "O47": [3.89, 7.79, 4.62], "O48": [4.35, 9.53, 10.66], "O49": [1.83, 1.82, 8.64], "O50": [10.95, 10.18, 3.94], "O51": [1.6, 7.66, 1.62], "O52": [2.91, 10.03, 2.82], "O53": [8.48, 4.42, 7.31], "O54": [7.82, 2.66, 5.45], "O55": [4.72, 5.53, 3.45], "O56": [4.66, 5.13, 5.95], "O57": [5.74, 7.42, 6.9], "O58": [7.32, 7.23, 9.29], "O59": [0.99, 1.46, 6.32], "O60": [2.79, 7.69, 7.61], "O61": [0.53, 0.34, 10.2], "O62": [7.14, 1.96, 10.75], "O63": [0.31, 8.46, 8.47], "O64": [6.81, 9.99, 0.74], "O65": [9.6, 6.25, 8.82], "O66": [7.54, 4.67, 2.09], "O67": [2.15, 6.25, 10.26], "O68": [5.98, 4.94, 8.21], "O69": [3.77, 3.03, 2.38], "O70": [11.19, 6.23, 2.79], "O71": [7.97, 4.44, 10.28], "O72": [5.27, 4.54, 0.44], "Zr73": [6.42, 3.89, 6.37], "Zr74": [3.07, 7.94, 0.08], "Zr75": [6.74, 1.24, 4.27], "Zr76": [5.82, 5.89, 1.76], "Zr77": [6.13, 8.51, 10.31], "Zr78": [9.62, 4.12, 9.04], "Zr79": [8.42, 3.24, 0.89], "Zr80": [3.2, 1.03, 2.34], "Zr81": [0.26, 2.06, 0.53], "Zr82": [7.96, 0.06, 10.62], "Zr83": [11.11, 0.8, 8.26], "Zr84": [11.08, 8.49, 2.81], "Zr85": [0.84, 6.49, 8.65], "Zr86": [8.92, 6.85, 10.73], "Zr87": [10.99, 9.47, 10.43], "Zr88": [6.07, 3.49, 9.68], "Zr89": [9.68, 0.8, 2.75], "Zr90": [4.27, 6.28, 7.85], "Zr91": [6.09, 0.3, 7.6], "Zr92": [0.67, 5.75, 0.69], "Zr93": [7.34, 8.83, 2.36], "Zr94": [0.93, 0.61, 4.47], "Zr95": [1.55, 3.49, 7.53], "Zr96": [9.26, 9.5, 5.44], "Zr97": [7.84, 6.55, 7.5], "Zr98": [3.29, 3.73, 0.51], "Zr99": [2.96, 0.88, 6.88], "Zr100": [2.69, -0.08, 9.9], "Zr101": [9.7, 3.31, 5.79], "Zr102": [1.42, 8.63, 6.53], "Zr103": [9.01, 5.92, 2.86], "Zr104": [5.75, 6.85, 4.9], "Zr105": [2.85, 6.77, 3.14], "Zr106": [4.32, 9.78, 4.24], "Zr107": [0.25, 5.83, 4.84], "Mo108": [3.67, 3.69, 4.51]}}, "gap_in_hse06_ev": 5.26, "gap_in_r2scan_ev": 4.09, "levels": [{"charges": "+2/+1", "above_valence_edge_in_hse06_ev": 2.12, "below_conduction_edge_in_hse06_ev": 3.14, "above_valence_edge_in_r2scan_ev": 1.62}, {"charges": "+1/0", "above_valence_edge_in_hse06_ev": 2.65, "below_conduction_edge_in_hse06_ev": 2.61, "above_valence_edge_in_r2scan_ev": 1.96}, {"charges": "0/−1", "above_valence_edge_in_hse06_ev": 3.3, "below_conduction_edge_in_hse06_ev": 1.96, "above_valence_edge_in_r2scan_ev": 2.68}], "vertical_levels": [{"from_charge": "+2", "to_charge": "+1", "above_valence_edge_in_hse06_ev": 3.5, "below_conduction_edge_in_hse06_ev": 1.76}, {"from_charge": "+1", "to_charge": "+2", "above_valence_edge_in_hse06_ev": 0.95, "below_conduction_edge_in_hse06_ev": 4.31}, {"from_charge": "+1", "to_charge": "0", "above_valence_edge_in_hse06_ev": 3.97, "below_conduction_edge_in_hse06_ev": 1.29}, {"from_charge": "0", "to_charge": "+1", "above_valence_edge_in_hse06_ev": 1.55, "below_conduction_edge_in_hse06_ev": 3.71}, {"from_charge": "0", "to_charge": "−1", "above_valence_edge_in_hse06_ev": 4.95, "below_conduction_edge_in_hse06_ev": 0.31}, {"from_charge": "−1", "to_charge": "0", "above_valence_edge_in_hse06_ev": 2.17, "below_conduction_edge_in_hse06_ev": 3.09}], "u_by_charge_in_hse06_ev": {"+1": 0.53, "0": 0.65}, "states_in_hse06": [{"charge": "+2", "unpaired_electrons": 0, "lowest_of_the_charges_tried_at_fermi_levels": "below 2.12 eV", "formation_energy_in_r2scan_ev": 2.49, "correction_included_in_hse06_ev": 0.25, "bonds_of_the_added_Mo": "O at 1.80, O at 1.86, O at 1.88, O at 2.01, O at 2.04, O at 2.14, O at 2.62 Å", "unpaired_electrons_tried_in_either_method": [0], "starts": {"HSE06": 2, "r²SCAN": 9}, "largest_force_ev_per_angstrom": 0.026, "relaxed_positions_of_atoms_that_moved_over_0.15_angstrom": {"O13": [2.77, 1.58, 0.44], "O16": [3.2, 2.95, 6.3], "O17": [1.36, 7.52, 4.25], "O36": [2.44, 4.87, 4.3], "O56": [4.63, 4.99, 5.85], "O69": [3.69, 3.1, 2.62], "O72": [5.29, 4.42, 0.53], "Mo108": [3.65, 3.56, 4.58]}}, {"charge": "+1", "unpaired_electrons": 1, "carriers": "on or beside the defect", "lowest_of_the_charges_tried_at_fermi_levels": "above 2.12 eV and below 2.65 eV", "formation_energy_in_r2scan_ev": 4.12, "correction_included_in_hse06_ev": 0.06, "bonds_of_the_added_Mo": "O at 1.83, O at 1.86, O at 1.89, O at 2.01, O at 2.08, O at 2.64 Å", "atoms_with_most_spin": [{"atom": "Mo108", "spin": 0.82}], "other_minima": [{"uncorrected_energy_over_this_in_hse06_ev": 0.1, "unpaired_electrons": 1}], "unpaired_electrons_tried_in_either_method": [1], "starts": {"HSE06": 2, "r²SCAN": 10}, "largest_force_ev_per_angstrom": 0.033, "relaxed_positions_of_atoms_that_moved_over_0.15_angstrom": {"O3": [2.73, 2.04, 4.01], "O6": [5.35, 2.91, 4.75], "O10": [4.22, 2.95, 9.75], "O11": [0.64, 1.1, 2.33], "O17": [1.36, 7.54, 4.29], "O20": [2.62, 5.32, 1.6], "O36": [2.38, 4.94, 4.36], "O52": [2.89, 10.31, 2.93], "O69": [4.22, 2.96, 1.92], "O72": [5.15, 4.84, 0.17], "Zr80": [3.5, 1.18, 2.3], "Zr94": [1.04, 0.65, 4.34], "Mo108": [3.64, 3.71, 4.86]}}, {"charge": "0", "unpaired_electrons": 2, "carriers": "on or beside the defect", "lowest_of_the_charges_tried_at_fermi_levels": "above 2.65 eV and below 3.30 eV", "formation_energy_in_r2scan_ev": 6.08, "bonds_of_the_added_Mo": "O at 2.01, O at 2.08, O at 2.10, O at 2.13, O at 2.15, O at 2.19, O at 2.29 Å", "atoms_with_most_spin": [{"atom": "Mo108", "spin": 1.64}], "other_minima": [{"uncorrected_energy_over_this_in_hse06_ev": 0.15, "unpaired_electrons": 2}], "unpaired_electrons_tried_in_either_method": [0, 2], "starts": {"HSE06": 3, "r²SCAN": 12}, "largest_force_ev_per_angstrom": 0.021, "relaxed_positions_of_atoms_that_moved_over_0.15_angstrom": {"O52": [2.87, 10.17, 2.9], "O60": [2.97, 7.8, 7.44]}}, {"charge": "−1", "unpaired_electrons": 3, "carriers": "on or beside the defect", "lowest_of_the_charges_tried_at_fermi_levels": "above 3.30 eV", "formation_energy_in_r2scan_ev": 8.76, "correction_included_in_hse06_ev": 0.09, "bonds_of_the_added_Mo": "O at 2.06, O at 2.06, O at 2.08, O at 2.12, O at 2.25, O at 2.42 Å", "atoms_with_most_spin": [{"atom": "Mo108", "spin": 2.43}], "unpaired_electrons_tried_in_either_method": [1, 3], "starts": {"HSE06": 1, "r²SCAN": 14}, "largest_force_ev_per_angstrom": 0.021, "relaxed_positions_of_atoms_that_moved_over_0.15_angstrom": {"O3": [2.65, 2.0, 3.91], "O10": [4.22, 2.97, 9.75], "O11": [0.59, 1.04, 2.28], "O20": [2.63, 5.34, 1.57], "O52": [2.91, 10.25, 2.87], "O69": [4.27, 2.93, 1.87], "O72": [5.17, 4.84, 0.17], "Zr80": [3.5, 1.16, 2.3], "Zr94": [1.05, 0.67, 4.31], "Mo108": [3.68, 3.8, 4.77]}}]}